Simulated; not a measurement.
{"compound": "Y(C9H19N2)(C5Me5)2", "formula": "C29H49N2Y", "g_per_mol": 514.6, "ligands_with_charges_guessed_from_their_bond_lengths": {"C9H19N2": "CCC(=NC(C)C)[N-]C(C)C, bound by 2 N", "C5Me5": "Cc1c(C)c(C)[c-](C)c1C, bound by 5 C"}, "crystal": "The start is a measured structure (at 93 K, MacDonald et al., 2015, doi:10.1021/jacs.5b08597; COD 4129587). As it's used here, it's in P2_1/c and is made of molecules, with 4 C29H49N2Y in a primitive cell.", "method": "Plane-wave PAW DFT in VASP 6.6.1, at 520 eV, without spin–orbit coupling. rev-vdW-DF2 relaxed the crystal, with its cell and in its starting symmetry unless a mode at Γ proved clearly unstable, and the free molecule. r²SCAN-D4, r²SCAN+rVV10 and, in all but the dearest crystals, PBE0-D4 are single points on those structures. The compound is taken to stay this crystal and to evaporate whole: melting, other crystal forms, the loss of a ligand and decomposition weren't calculated, so a value doesn't show that it can be sublimed. Each molecule is in a cube that keeps it over 9 Å from its images, with a dipole correction. The crystal's k-mesh is 2×2×1 for its energies, in a primitive cell of 10.1×10.8×25.8 Å, and repeats over at least 10.5 Å for its relaxation. PBE0's exact exchange is cut off at 7 Å in both phases. No larger or smaller molecule was tried in the vapour. Its vibrations weren't calculated, so it has no vapour pressure, and the crystal's stability is untested.", "known_errors": ["In a check against measurements, rev-vdW-DF2 met our marks for enthalpies and temperatures, but missed our mark for changes between like compounds. They're mostly halides, carbonyls, cyclopentadienyls and β-diketonates, with no amide or alkoxide. Some vibrations, single points and gases' shapes were redone after its first scores.", "On 69 measured crystals the enthalpy's mean error was 13% in rev-vdW-DF2, 13% in r²SCAN-D4, 19% in r²SCAN+rVV10 and 11% in PBE0-D4, with biases of +8%, +3%, +17% and +3%. Part of that is the measurements', as two of one compound differ by 13% on average, in the 39 that have several. In rev-vdW-DF2 the change between 92 like pairs was off by 14 kJ/mol (81% of its mean size), with the right sign in 40 of the 53 changes of 10 kJ/mol or more.", "On 29, the kelvins at which a measured pressure is reached were off by 8%, 12%, 8% and 12%, in that order of methods, and the pressures by a mean 1.0, 1.6, 1.0 and 1.7 powers of ten. For the 16 metal-organics, hypothetical packings included, log10 of the calculated pressure over the measured one averaged +1.2, +1.9, +0.1 and +2.4, and 9 M(acac)3's entropies of sublimation were 12 to 20% too high, which r²SCAN+rVV10's high enthalpies offset.", "Hypothetical packings were off by 24% in 25 enthalpies and 15% in 6 temperatures, in rev-vdW-DF2. The worst temperature, ZrBr4's, was off by -44%.", "A second DFT program, our DFT code, repeated 44 early crystals' static energies on the same structures. It differed by a mean 1.5% in r²SCAN+rVV10, but was always lower in rev-vdW-DF2: by 4 to 7% for compounds with carbon, and by up to 18% for halides.", "In small crystals, 680 eV (six tested) or finer grids (five) moved the static energies by 0.6% at most. Another 3 Å on the least vacuum and the mesh's least repeat (eleven) moved them by up to 0.3%, or 2% in SbI3. A larger cell for the vibrations moved six crystals' entropies by up to 1.6%, and their lowest optical modes by up to 7%, but in 39 whose first cell had forces of over 0.04 eV/Å it moved the entropy by up to 6%, and in 17 of those a low mode by 10 to 58%. ", "For a random 30 early molecules of over 35 atoms, a longer search of the gas's shapes, from another seed, gained at most 0.6 kJ/mol (0.3% of the static energy). "], "spin": {"net_unpaired_electrons": "0", "about": "No other spin of the crystal's own molecule was calculated."}, "sublimation": [{"change": "Y(C9H19N2)(C5Me5)2, crystal → Y(C9H19N2)(C5Me5)2, gas", "static_energy_kJ_per_mol": {"rev-vdW-DF2": 152.4, "r²SCAN-D4": 130.4, "r²SCAN+rVV10": 156.6, "PBE0-D4": 121.0, "range": "35.6 kJ/mol, 25% of their mean size"}, "enthalpy_at_298_K_kJ_per_mol_guessed_as_2RT_less": {"rev-vdW-DF2": 147.5, "r²SCAN-D4": 125.4, "r²SCAN+rVV10": 151.7, "PBE0-D4": 116.1, "range": "35.6 kJ/mol, 26% of their mean size"}}], "parts_of_the_first_static_energy_kJ_per_mol": {"parting_the_rigid_molecules_in_rev-vdW-DF2": 157.2, "their_relaxing_in_the_gas_in_rev-vdW-DF2": -4.8, "the_D4_term_of_r²SCAN-D4": 92.3, "the_D4_term_of_PBE0-D4": 144.0}, "in_rev-vdW-DF2": {"mean_bonds_Å": {"measured": {"Y–N": 2.351, "Y–C": 2.688}, "relaxed_crystal": {"Y–N": 2.362, "Y–C": 2.69}, "gas": {"Y–N": 2.368, "Y–C": 2.692}}, "crystal": {"density_g_per_cm3": 1.236, "short_contacts_between_molecules_Å": {"C···H": 2.43, "C···C": 3.39, "H···H": 2.26}, "space_group": "P2_1/c", "hall_symbol": "-P 2ybc", "cell_Å_and_degrees": [10.099, 25.818, 13.259, 90.0, 126.895, 90.0], "fractional_sites": "Y 0.1098 0.8780 0.8105; N 0.9354 0.8690 0.5902; N 0.8608 0.9261 0.6784; C 0.5244 0.8650 0.4463; C 0.9192 0.8682 0.3942; C 0.0346 0.7935 0.5441; C 0.7859 0.9716 0.8003; C 0.7559 0.0165 0.6203; C 0.2530 0.7390 0.8819; C 0.3766 0.8034 0.1256; C 0.8557 0.7545 0.6882; C 0.0764 0.8692 0.0746; C 0.7526 0.8315 0.8068; C 0.2258 0.0138 0.9223; C 0.1506 0.9847 0.6530; C 0.4712 0.9330 0.1189; C 0.3758 0.8903 0.7007; C 0.5655 0.8528 0.9846; C 0.6449 0.9031 0.4509; C 0.9072 0.8372 0.4877; C 0.7473 0.9640 0.6708; C 0.8182 0.9002 0.5750; C 0.1525 0.7790 0.8908; C 0.2112 0.8097 0.9999; C 0.9772 0.7859 0.8039; C 0.0733 0.8368 0.9789; C 0.9288 0.8215 0.8585; C 0.2801 0.9666 0.8900; C 0.2526 0.9549 0.7738; C 0.3910 0.9288 0.9806; C 0.3482 0.9101 0.7930; C 0.4335 0.8937 0.9207; H 0.4013 0.8672 0.3546; H 0.5685 0.8248 0.4594; H 0.5090 0.8733 0.5202; H 0.8870 0.8434 0.3147; H 0.0466 0.8823 0.4409; H 0.8369 0.9021 0.3559; H 0.0240 0.7689 0.6064; H 0.1608 0.8098 0.5997; H 0.0183 0.7690 0.4697; H 0.7751 0.9350 0.8372; H 0.6993 0.9996 0.7946; H 0.9126 0.9866 0.8681; H 0.7337 0.0128 0.5285; H 0.8792 0.0340 0.6870; H 0.6632 0.0435 0.6091; H 0.2536 0.7017 0.9238; H 0.3834 0.7508 0.9329; H 0.2049 0.7308 0.7838; H 0.3671 0.7747 0.1833; H 0.4236 0.8394 0.1807; H 0.4714 0.7886 0.1167; H 0.7621 0.7374 0.6963; H 0.9160 0.7222 0.6758; H 0.7870 0.7775 0.6004; H 0.0567 0.8453 0.1340; H 0.9795 0.8993 0.0304; H 0.1961 0.8890 0.1394; H 0.6917 0.7949 0.8025; H 0.6784 0.8475 0.7105; H 0.7431 0.8582 0.8666; H 0.3350 0.0374 0.9927; H 0.1618 0.0045 0.9643; H 0.1426 0.0385 0.8393; H 0.0643 0.9593 0.5724; H 0.2290 0.0042 0.6318; H 0.0762 0.0148 0.6562; H 0.5299 0.9714 0.1542; H 0.5688 0.9037 0.1729; H 0.3837 0.9287 0.1425; H 0.4777 0.9119 0.7104; H 0.2655 0.8954 0.6027; H 0.4105 0.8490 0.7148; H 0.6846 0.8678 0.0098; H 0.5343 0.8185 0.9245; H 0.5893 0.8395 0.0729; H 0.6506 0.8945 0.3725; H 0.5965 0.9428 0.4351; H 0.7822 0.8191 0.4330; H 0.6176 0.9499 0.6068"}, "gas": {"Y(C9H19N2)(C5Me5)2": {"search": "The learned potential OrbMol-v2 relaxed 40 shaken starts, with any groups turned, and no other isomer tried. DFT relaxed the shape that it has in the crystal's start, and the potential's lowest. They ended within 0.3 kJ/mol.", "ligand_atoms_at_bonding_distance": "Y has 10 C and 2 N", "dipole_D": 1.52, "structure_Å": "Y -0.218 -0.284 -0.065; N 0.624 1.378 1.399; N 1.124 1.515 -0.815; C 3.797 2.390 0.976; C -0.032 3.110 3.068; C 0.220 0.705 3.714; C 1.774 1.156 -3.147; C 1.111 3.447 -2.381; C -0.026 -3.034 2.445; C -0.823 -4.038 -0.441; C 2.687 -1.329 2.124; C 1.110 -2.698 -2.564; C 3.371 -1.130 -0.899; C -2.014 1.009 -3.081; C -2.109 2.836 -0.404; C -2.824 -1.878 -2.324; C -3.138 0.953 1.940; C -3.497 -1.937 0.850; C 2.413 3.013 0.733; C 0.741 1.808 2.792; C 1.785 2.128 -1.966; C 1.346 1.966 0.430; C 0.574 -2.542 1.158; C 0.167 -2.950 -0.149; C 1.767 -1.769 1.023; C 1.085 -2.396 -1.093; C 2.082 -1.678 -0.364; C -2.201 0.542 -1.668; C -2.291 1.349 -0.495; C -2.554 -0.797 -1.318; C -2.694 0.503 0.580; C -2.860 -0.820 0.076; H 4.535 3.176 1.198; H 3.780 1.691 1.825; H 4.149 1.833 0.096; H 0.148 3.455 4.100; H -1.113 2.943 2.949; H 0.255 3.920 2.381; H 0.810 -0.213 3.606; H -0.830 0.476 3.474; H 0.266 1.023 4.767; H 2.333 0.242 -2.912; H 2.227 1.619 -4.036; H 0.739 0.876 -3.400; H 1.029 4.152 -1.541; H 0.093 3.253 -2.749; H 1.680 3.935 -3.189; H 0.477 -3.955 2.794; H -1.092 -3.280 2.330; H 0.055 -2.297 3.258; H -0.338 -5.027 -0.334; H -1.214 -3.986 -1.466; H -1.678 -4.029 0.250; H 3.696 -1.753 1.971; H 2.339 -1.679 3.106; H 2.805 -0.235 2.178; H 1.730 -3.588 -2.781; H 1.523 -1.868 -3.157; H 0.104 -2.911 -2.956; H 4.229 -1.593 -0.378; H 3.467 -0.041 -0.766; H 3.491 -1.350 -1.970; H -2.992 1.126 -3.585; H -1.436 0.292 -3.687; H -1.503 1.979 -3.137; H -1.271 3.117 0.256; H -3.016 3.322 -0.005; H -1.911 3.277 -1.391; H -3.695 -1.611 -2.951; H -3.054 -2.838 -1.845; H -1.981 -2.043 -3.017; H -4.235 1.093 1.962; H -2.685 1.913 2.224; H -2.901 0.221 2.729; H -4.558 -1.708 1.058; H -3.018 -2.108 1.829; H -3.475 -2.887 0.299; H 2.123 3.597 1.616; H 2.480 3.728 -0.098; H 1.805 1.983 3.058; H 2.847 2.348 -1.734"}}}, "run_times": ["r²SCAN single point on a molecule, to choose its spin, in VASP (81 atoms): 64 s on 32 vCPUs (AMD EPYC).", "rev-vdW-DF2 relaxation of a crystal and its cell in VASP (324 atoms): 3,177 s on 32 vCPUs (AMD EPYC).", "single points on a crystal, up to r²SCAN+rVV10, in VASP (324 atoms): 2,433 s on 32 vCPUs (AMD EPYC).", "single points on a crystal, up to PBE0, in VASP (324 atoms): 17,795 s on 32 vCPUs (AMD EPYC).", "rev-vdW-DF2 single point on a molecule in its crystal's shape, in VASP (81 atoms): 144 s on 32 vCPUs (AMD EPYC).", "a search of a molecule's shapes, with the learned potential OrbMol-v2 (81 atoms): 771 s on 8 vCPUs (AMD EPYC).", "rev-vdW-DF2 relaxation of a molecule in VASP, 2 runs (81 atoms): 1,289 to 1,553 s each on 32 vCPUs (AMD EPYC).", "single points on a molecule, up to r²SCAN+rVV10, in VASP (81 atoms): 702 s on 32 vCPUs (AMD EPYC).", "single points on a molecule, up to PBE0, in VASP (81 atoms): 594 s on 32 vCPUs (AMD EPYC)."]}